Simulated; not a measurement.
{"formula": "Th6RuSn2", "space_group": "P-62m", "property": "relaxed structure and formation energy", "method": {"name": "r²SCAN", "program": "our DFT code", "known_error": "On alloys and other crystals with few anions or none in our tests, it missed measured formation enthalpies by 0.05 eV per atom and volumes by 1.5% on average. Its competing phases and elements may have used any of our builds. Put on one zero, their energies agreed within 0.13 meV per atom in nine of ten, but about one magnetic run in fifty ended in another state."}, "notes": ["A learned potential took the relaxation's first steps, and DFT finished it. No distortion of lower symmetry was looked for, except any that an order of spins or orbitals brings, so the crystal may be unstable against one.", "The values with spin–orbit coupling rest on a further run, with no atom moved. All the others leave it out. In our tests on ThN and ThTe, the coupling raised the formation energy by 0.01 eV per atom in our DFT code, but by 0.06 and 0.03 in VASP.", "The hull is built from a list of measured and predicted phases of these elements, in the same method. Most of those were relaxed by a learned potential and then loosely by DFT, which in a few left the potential's cell as it was.", "In our tests the cohesive energies of 22 transition metals missed by 0.4 eV per atom on average, and a compound carries its elements' errors in proportion.", "In our tests the cohesive energies of Th to Cm missed by up to 1 eV per atom.", "The states at the Fermi level are averaged over about 0.1 eV.", "A label such as Th1 counts that element's sites, in the structure's order.", "The formation energy is relative to fcc Th, hcp Ru and grey Sn.", "Our list of phases has no other structure of this formula, so none was compared.", "r²SCAN puts grey tin, the reference for Sn, about 0.1 eV per atom too far below white tin, the metal (against the real difference in Mehl et al., arXiv:2010.07168). So a metal's formation energy can be about 0.1 eV too high for each Sn atom, as our fit to measured intermetallics also finds, with a wide scatter. That changes its energy above the hull only where elemental Sn is a competing phase.", "Thorium has no stable isotope, so this crystal is radioactive."], "values": {"formation_energy_eV_per_atom": -0.478, "energy_above_hull_meV_per_atom": 13, "cohesive_energy_eV_per_atom": 5.86, "band_gap_eV": 0.0, "states_at_fermi_level_per_eV_per_atom": 0.89, "unenhanced_sommerfeld_coefficient_mJ_per_K2_per_mol_of_atoms": 2.1, "density_g_per_cm3": 10.97, "volume_Å3_per_atom": 29.1, "magnetic_order": "none", "formation_energy_with_spin_orbit_eV_per_atom": -0.49, "band_gap_with_spin_orbit_eV": 0.0, "states_at_fermi_level_with_spin_orbit_per_eV_per_atom": 0.84, "dimensions_of_bonding": 3, "is_polar": false, "nearest_neighbours_Å": {"Th–Ru": 2.91, "Th–Sn": 3.31}, "neighbours": {"Th1": "4 Sn at 3.31 Å, 1 Ru at 3.55 Å and 8 Th (2 at 3.63, 4 at 3.68 and 2 at 4.02 Å)", "Th2": "2 Ru at 2.91 Å (87° apart), 2 Sn at 3.35 Å and 10 Th at 3.63 to 4.02 Å", "Ru": "9 Th (6 at 2.91 and 3 at 3.55 Å)", "Sn": "9 Th (6 at 3.31 and 3 at 3.35 Å)"}, "lowest_mixture_of_other_formulas": [{"formula": "Th3Sn2", "space_group": "P4/mbm", "share_of_atoms": 0.556, "formation_energy_eV_per_atom": -0.604, "structure_is_by_analogy": true}, {"formula": "Th7Ru3", "space_group": "P6_3mc", "share_of_atoms": 0.37, "formation_energy_eV_per_atom": -0.42, "structure_is_from": "the Materials Project"}, {"formula": "Th", "share_of_atoms": 0.074}], "energy_above_that_mixture_meV_per_atom": 13}, "structure": {"cell": {"a": 8.677, "c": 4.016}, "sites": [["Th", "3f", 0.4087, 0, 0], ["Th", "3g", 0.7571, 0, 0.5], ["Ru", "1a", 0, 0, 0], ["Sn", "2d", "1/3", "2/3", 0.5]], "relaxed_in": "r²SCAN", "before_relaxation": {"source": "a calculated one from the Alexandria database", "space_group": "P-62m", "cell": {"a": 8.728, "c": 3.958}, "sites": [["Th", "3f", 0.4081, 0, 0], ["Th", "3g", 0.7553, 0, 0.5], ["Ru", "1a", 0, 0, 0], ["Sn", "2d", "1/3", "2/3", 0.5]]}}, "notes_on_the_results": {"notes": ["The relaxed crystal is itself among the listed phases, one from Alexandria.", "No lower state came from starting with parallel or opposed spins."]}, "run_times": {"relaxation_and_ground_state": ["The learned potential PET-MAD, first guess at the structure, which DFT may not use (9 atoms): 16 s on 4 vCPUs (AMD EPYC).", "Our DFT code, r²SCAN single point, 10 runs (9 atoms): from 17 s (144 k-points, light settings) to 61 s (144 k-points, spin-polarised, light settings) on 4 vCPUs (Intel Xeon), summing to 5.9 min.", "Our DFT code, r²SCAN single point, 2 runs (18 atoms, spin-polarised, light settings): 23 s (80 k-points) and 75 s (72 k-points) on 16 vCPUs (Intel Xeon).", "Our DFT code, r²SCAN relaxation (9 atoms, 250 k-points, 5 steps): 19 s on 16 vCPUs (Intel Xeon).", "Our DFT code, r²SCAN single point with band energies (9 atoms, 250 k-points, bands at 98 k-points): 16 s on 16 vCPUs (Intel Xeon).", "Our DFT code, r²SCAN single point with density of states (9 atoms, 112 k-points, 896-point k-mesh for the density of states): 40 s on 4 vCPUs (Intel Xeon).", "Our DFT code, r²SCAN+SOC single point with density of states (9 atoms, 112 k-points, 896-point k-mesh for the density of states): 51 s on 16 vCPUs (Intel Xeon).", "Together these used 76 vCPU-minutes."]}}